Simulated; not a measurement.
{"formula": "Ba4Rh2In3", "space_group": "C2/m", "property": "magnetic moments under pressure", "method": {"name": "r²SCAN, from cells of slightly less and more volume with the shape and atoms relaxed, at 0 K", "program": "dft", "known_error": "In our tests of r²SCAN on three strongly magnetic metals, the net moment's fall with pressure was within 12% of the measured one in two of them, but three times too small in YFe₂, and in 29 crystals whose d ln m/d ln V was 1 or more, another meta-GGA found no magnetic order in half, and typically differed by a factor of two in the rest."}, "caution": "The crystal's structure or ground state is in some doubt; see the notes after the results.", "values": {"log_moment_slope_with_log_volume": -1.39, "hydrostatic_bulk_modulus_GPa": 28.3}, "structure": {"cell": {"a": 18.195, "b": 4.273, "c": 8.428, "beta": 113.65}, "sites": [["Ba", "4i", 0.2225, 0, 0.1798], ["Ba", "4i", 0.4253, 0, 0.6159], ["Rh", "4i", 0.42, 0, 0.0604], ["In", "2a", 0, 0, 0], ["In", "4i", 0.0993, 0, 0.7502]], "relaxed_in": "r²SCAN", "starting_structure": "a calculated one from the Alexandria database"}, "ground_state": {"method": "r²SCAN", "program": "dft", "energy_above_hull_meV_per_atom": 23, "magnetic_order": "ferromagnetic", "kind_of_order_is_decided_in_this_method": false}, "notes_on_the_results": {"notes": ["With 2% less and more volume (steps of 0.02 in ln V), and the shape and atoms relaxed, in the same magnetic order, the pressure changes by +0.59 and −0.54 GPa, which is a bulk modulus of 28.3 GPa. Each 1% of volume changes a by 0.44%, b by 0.10% and c by 0.47%, and the angles too.", "The integral of the spin density's size, which is 0.09 μB per atom, changes by +2.83% when squeezed and by −2.72% when stretched, so d ln m/d ln V is −1.39. The net moment changes by +0.027 and −0.027 μB per formula unit.", "The remaining notes are on the crystal's structure and ground state.", "The magnetic order is undecided, since no order with opposed spins was tried. DFT often gives a metal weak moments that the real one lacks, so this one's may not be real."]}, "run_times": {"this_property": ["r²SCAN relaxation in a fixed cell, 7 runs (9 atoms, 405 k-points, spin-polarised): from 45 s (1 step) to 99 s (4 steps) on 16 vCPUs (AMD EPYC), summing to 8.9 min."]}}